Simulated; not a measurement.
{"material": "amorphous Al₀.₆La₀.₄O₁.₅ on monolayer MoS₂", "family": "amorphous insulators on monolayer channels", "design": {"channel": "MoS2", "host": "Al", "guest": "La", "share": 0.4, "nitrogen": 0}, "what": "one periodic stack of amorphous Al₀.₆La₀.₄O₁.₅ and monolayer MoS₂, with two interfaces", "formula": "Al29La19Mo12H8O76S24", "method": "A stack is periodic, with one perfect trigonal prismatic sheet of 12 formula units between the two faces of a film of the insulator. The film was melted and quenched alone by the learned potential PET-MAD, with every mass set to 25 u, and four hydrogens on each face, which extra anions balance (two H₂O in an oxide). Restraints kept it within 21 Å, the anions apart, and each hydrogen on an anion near its face. That potential, with D3's dispersion, laid the sheet on the film and set the stack's height. Then r²SCAN+rVV10 relaxed its atoms for up to about eight steps at Γ, and r²SCAN at one other k-point lined up the sheet and the film's middle by the potentials at their atoms. The insulator's edges are medians over 6 cells of the glass alone, which PET-MAD quenched and r²SCAN relaxed. They are from PBE0 with 1/ε∞ of exact exchange, in one snapshot of PET-MAD's zero-point and 300 K vibrations. The sheet is cut from the 2H crystal, as r²SCAN+rVV10 relaxes that. Its edges are the free sheet's in HSE06, each moved as spin–orbit coupling moves r²SCAN's. The code is our DFT code, but for the crystal, the spin–orbit shifts and the glass's ε∞, which are VASP's.", "check_against_measurements": {"summary": "This method failed its check, against 20 barriers for holes by photoemission on MoS₂ and WS₂ of one or more layers. A change of insulator was 1.31 eV off (root mean square), where 0.5 was allowed and predicting no change gives 1.28. The values were 1.0 eV off, and the worst, one each of TiO₂ and ZnO, 2.5 eV. Three changes of channel on silica were 0.95 eV off, against 0.57. Six conduction edges by internal photoemission were from 0.4 eV too low to 1.4 eV too high. These figures are from before hydrogen was tethered to the anions in the melt. The channel's gap, which the barrier for electrons subtracts, is unchecked, as are the density, the permittivity and the bonds.", "properties": {}}, "caveats": ["The barriers rest on the dipoles of the film's faces, which the potential and the assumed amount of hydrogen set, and the standard errors leave that out. The potential feels no long-range field, and nothing keeps a film unpolarised. So a stack's barriers are for the film's middle, between faces whose own can differ by 2 eV. An insulator that is grown on a sheet may meet it quite differently, and its screening of the sheet's gap isn't included.", "A stack has a gap if r²SCAN gives it over 0.3 eV at its one k-point. The others are averaged in, and the mean is unsound if they are the majority.", "By our own rule, a cell is partly crystallised if its cations' strongest Bragg peak is over half a perfect crystal's. Glassy ones have 0.15 to 0.4 of it, and some lie between.", "The hybrid's gaps of these glasses can miss those of real films by about 2 eV either way. Silica's is 9.9 eV against a measured 8.9 (Afanas'ev and Stesmans, 2000).", "The quick quench leaves defects in some films, such as molecules of water, or silicon with under four anions."], "against_photoemission": "This very pair wasn't compared. In the check's Al₂O₃ on monolayer MoS₂, the insulator's conduction edge over the channel's valence edge is 0.31 eV above one group's measured value, and the barrier for holes is 0.61 eV below one group's measured value. In the check's Al₂O₃ on multilayer MoS₂, the barrier for holes is within 0.1 eV of the median of 2 series of measurements (whose values span 0.0 eV). In the check's Al₀.₇₁Hf₀.₂₉O₁.₆₅ on multilayer MoS₂, the barrier for holes is 0.25 eV below one group's measured value. This design may miss by another amount.", "this_stack": {"electron_barrier_ev": 3.521, "hole_barrier_ev": 0.718, "r2scan_gap_at_one_k_point_ev": 1.38}, "mean_of_all_stacks": {"electron_barrier_ev": 3.231, "hole_barrier_ev": 1.006, "percent_with_a_gap": 100.0}, "partly_crystallised": false, "strongest_bragg_peak_of_the_cations": 0.156, "closest_pair_across_without_hydrogen": {"atoms": "S–O", "angstrom": 3.03}, "hydrogens_on_no_anion": 0, "oxygens_with_two_or_more_hydrogens": 0, "quench_ps": 14.1, "structure_from_learned_potential": {"lattice_angstrom": [[11.0, 0.0, 0.0], [-5.5, 9.526, 0.0], [0.0, 0.0, 25.899]], "sites_fractional": [["Mo", 0.1633, 0.7021, 0.0706], ["S", 0.8289, 0.3712, 0.015], ["S", 0.8292, 0.3697, 0.1325], ["Mo", 0.3312, 0.0356, 0.0702], ["S", 0.9947, 0.7005, 0.0106], ["S", 0.9981, 0.7059, 0.1302], ["Mo", 0.1635, 0.2031, 0.0707], ["S", 0.8276, 0.8692, 0.0105], ["S", 0.829, 0.8694, 0.1298], ["Mo", 0.3299, 0.5361, 0.0707], ["S", 0.9957, 0.2041, 0.0117], ["S", 0.9968, 0.2021, 0.1316], ["Mo", 0.4956, 0.8684, 0.0707], ["S", 0.161, 0.5335, 0.0112], ["S", 0.1646, 0.537, 0.1316], ["Mo", 0.497, 0.3691, 0.0715], ["S", 0.164, 0.0366, 0.0098], ["S", 0.1619, 0.0336, 0.129], ["Mo", 0.6612, 0.7016, 0.0707], ["S", 0.3311, 0.3692, 0.0108], ["S", 0.3303, 0.3705, 0.1308], ["Mo", 0.8288, 0.0364, 0.0711], ["S", 0.4956, 0.7023, 0.0106], ["S", 0.4956, 0.7025, 0.1308], ["Mo", 0.6609, 0.2018, 0.0728], ["S", 0.3297, 0.8681, 0.0104], ["S", 0.33, 0.8691, 0.1305], ["Mo", 0.8287, 0.5379, 0.0723], ["S", 0.4988, 0.2041, 0.0114], ["S", 0.494, 0.2017, 0.1318], ["Mo", 0.9951, 0.8685, 0.0695], ["S", 0.6628, 0.5352, 0.0114], ["S", 0.6615, 0.5372, 0.1319], ["Mo", 0.9971, 0.3698, 0.0727], ["S", 0.6626, 0.0381, 0.0115], ["S", 0.6617, 0.0343, 0.1315], ["Al", 0.16, 0.769, 0.6673], ["O", 0.2234, 0.974, 0.3211], ["O", 0.5958, 0.6325, 0.3166], ["O", 0.5728, 0.571, 0.526], ["O", 0.7049, 0.4643, 0.3775], ["O", 0.7213, 0.2015, 0.4409], ["O", 0.2617, 0.9947, 0.8052], ["Al", 0.1603, 0.1501, 0.5632], ["Al", 0.6143, 0.4368, 0.5267], ["O", 0.8059, 0.5247, 0.6867], ["Al", 0.8812, 0.8927, 0.4222], ["Al", 0.1588, 0.0021, 0.6498], ["Al", 0.8147, 0.3616, 0.4737], ["O", 0.1971, 0.0704, 0.7132], ["O", 0.7813, 0.4964, 0.4978], ["O", 0.3205, 0.1042, 0.4155], ["O", 0.5153, 0.2674, 0.5044], ["O", 0.8986, 0.6697, 0.334], ["O", 0.0881, 0.697, 0.5166], ["Al", 0.9263, 0.6826, 0.5061], ["La", 0.6711, 0.0057, 0.4935], ["O", 0.9718, 0.5087, 0.8882], ["O", 0.8303, 0.3634, 0.3253], ["La", 0.1429, 0.2091, 0.419], ["La", 0.0063, 0.6571, 0.8123], ["O", 0.484, 0.3189, 0.8135], ["La", 0.866, 0.0263, 0.8075], ["O", 0.6584, 0.2713, 0.8781], ["La", 0.7997, 0.7309, 0.7032], ["O", 0.327, 0.9969, 0.5244], ["La", 0.4116, 0.04, 0.7324], ["O", 0.9808, 0.3363, 0.6356], ["Al", 0.3438, 0.1392, 0.3472], ["O", 0.1167, 0.6201, 0.631], ["O", 0.03, 0.816, 0.6675], ["O", 0.752, 0.5525, 0.8239], ["O", 0.042, 0.9931, 0.5984], ["O", 0.3111, 0.8281, 0.4444], ["Al", 0.9006, 0.5142, 0.3681], ["La", 0.3664, 0.5783, 0.505], ["O", 0.2973, 0.5841, 0.4148], ["O", 0.8835, 0.1842, 0.7323], ["O", 0.294, 0.945, 0.6457], ["Al", 0.8667, 0.6249, 0.2655], ["O", 0.944, 0.7973, 0.4566], ["O", 0.3649, 0.7575, 0.551], ["La", 0.0995, 0.4562, 0.2869], ["Al", 0.7009, 0.7019, 0.5678], ["Al", 0.691, 0.3504, 0.7047], ["O", 0.3791, 0.6489, 0.7769], ["O", 0.2156, 0.7482, 0.7283], ["La", 0.4908, 0.1545, 0.5957], ["O", 0.5309, 0.7862, 0.4642], ["Al", 0.1242, 0.0057, 0.7735], ["O", 0.0258, 0.9814, 0.3796], ["O", 0.6202, 0.6784, 0.6288], ["O", 0.0023, 0.1624, 0.5506], ["La", 0.3057, 0.2014, 0.8675], ["O", 0.2837, 0.1908, 0.6131], ["O", 0.3032, 0.5115, 0.2603], ["La", 0.422, 0.4098, 0.2697], ["O", 0.0553, 0.4882, 0.7641], ["O", 0.7283, 0.7601, 0.394], ["O", 0.8104, 0.0246, 0.643], ["O", 0.7182, 0.2422, 0.6606], ["O", 0.5088, 0.2663, 0.6933], ["O", 0.6969, 0.4788, 0.2679], ["O", 0.4727, 0.9346, 0.8071], ["Al", 0.9082, 0.3221, 0.7721], ["O", 0.6198, 0.4045, 0.5934], ["O", 0.904, 0.789, 0.2404], ["O", 0.5182, 0.9048, 0.7068], ["O", 0.1193, 0.3886, 0.4733], ["O", 0.7875, 0.9533, 0.3162], ["O", 0.9584, 0.8533, 0.7749], ["O", 0.2696, 0.2499, 0.3395], ["La", 0.5405, 0.5703, 0.811], ["O", 0.0909, 0.5965, 0.3588], ["La", 0.5381, 0.85, 0.6242], ["O", 0.9639, 0.2053, 0.275], ["O", 0.5761, 0.5467, 0.7267], ["Al", 0.4163, 0.7675, 0.4137], ["Al", 0.8462, 0.1893, 0.6673], ["La", 0.0407, 0.023, 0.2892], ["O", 0.6645, 0.8188, 0.7792], ["Al", 0.2689, 0.8177, 0.5137], ["Al", 0.3566, 0.1322, 0.4817], ["La", 0.1402, 0.8367, 0.3906], ["O", 0.4039, 0.0502, 0.8954], ["O", 0.8512, 0.6883, 0.5658], ["Al", 0.3362, 0.9164, 0.8475], ["Al", 0.7202, 0.623, 0.357], ["O", 0.9435, 0.4759, 0.4302], ["La", 0.8044, 0.1451, 0.3613], ["O", 0.7502, 0.8777, 0.5528], ["O", 0.1981, 0.4383, 0.5732], ["O", 0.8054, 0.0246, 0.8952], ["La", 0.8732, 0.4884, 0.6047], ["La", 0.4463, 0.4309, 0.6607], ["Al", 0.6422, 0.8028, 0.3404], ["Al", 0.8916, 0.0086, 0.5882], ["O", 0.6045, 0.0388, 0.574], ["Al", 0.1089, 0.4818, 0.4131], ["Al", 0.2283, 0.5931, 0.7392], ["Al", 0.6622, 0.3673, 0.8242], ["Al", 0.0408, 0.3346, 0.5353], ["O", 0.8686, 0.0411, 0.4383], ["Al", 0.5101, 0.8264, 0.7675], ["O", 0.1923, 0.7589, 0.8624], ["O", 0.8832, 0.3369, 0.5323], ["Al", 0.6696, 0.3608, 0.3187], ["O", 0.5059, 0.2212, 0.3177], ["O", 0.3558, 0.4364, 0.8753], ["O", 0.743, 0.329, 0.7688], ["O", 0.1113, 0.1228, 0.8163], ["O", 0.9089, 0.2486, 0.8307], ["Al", 0.1499, 0.4792, 0.6332], ["La", 0.8406, 0.2658, 0.9082], ["O", 0.9932, 0.5843, 0.2421], ["O", 0.2331, 0.1873, 0.2371], ["O", 0.5238, 0.8529, 0.3614], ["O", 0.267, 0.5159, 0.6839], ["O", 0.0488, 0.3278, 0.3724], ["O", 0.233, 0.1842, 0.5017], ["H", 0.8999, 0.1649, 0.2464], ["H", 0.8588, 0.7946, 0.2093], ["H", 0.2383, 0.1596, 0.2023], ["H", 0.043, 0.6379, 0.2121], ["H", 0.2989, 0.4737, 0.8879], ["H", 0.0647, 0.5809, 0.8992], ["H", 0.7684, 0.9536, 0.9215], ["H", 0.5047, 0.1224, 0.8911]]}, "structure_after_r2scan": {"lattice_angstrom": [[11.0, 0.0, 0.0], [-5.5, 9.526, 0.0], [0.0, 0.0, 25.899]], "sites_fractional": [["Mo", 0.0891, 0.6731, 0.0738], ["S", 0.7557, 0.3418, 0.0152], ["S", 0.7563, 0.341, 0.1353], ["Mo", 0.2555, 0.0063, 0.0741], ["S", 0.9221, 0.673, 0.0134], ["S", 0.9231, 0.6749, 0.1336], ["Mo", 0.0905, 0.1735, 0.0749], ["S", 0.7549, 0.8399, 0.0137], ["S", 0.7561, 0.8398, 0.1344], ["Mo", 0.2563, 0.5065, 0.0741], ["S", 0.9237, 0.1734, 0.0154], ["S", 0.9226, 0.1729, 0.135], ["Mo", 0.4223, 0.84, 0.0738], ["S", 0.0897, 0.5063, 0.0138], ["S", 0.0906, 0.5071, 0.1347], ["Mo", 0.4225, 0.3403, 0.0747], ["S", 0.0902, 0.0078, 0.0135], ["S", 0.0882, 0.005, 0.1348], ["Mo", 0.5886, 0.6733, 0.0742], ["S", 0.2562, 0.3392, 0.0139], ["S", 0.2559, 0.341, 0.1349], ["Mo", 0.7553, 0.0064, 0.0744], ["S", 0.4224, 0.6732, 0.0135], ["S", 0.4222, 0.6737, 0.1343], ["Mo", 0.5897, 0.1733, 0.0743], ["S", 0.2557, 0.8401, 0.0133], ["S", 0.2555, 0.8395, 0.1344], ["Mo", 0.7557, 0.5077, 0.0748], ["S", 0.4226, 0.1741, 0.0142], ["S", 0.4233, 0.1728, 0.134], ["Mo", 0.9227, 0.8404, 0.0736], ["S", 0.5888, 0.5066, 0.0141], ["S", 0.5884, 0.5074, 0.1354], ["Mo", 0.9233, 0.3408, 0.075], ["S", 0.5894, 0.0069, 0.0137], ["S", 0.5887, 0.006, 0.1346], ["Al", 0.1838, 0.7777, 0.6665], ["O", 0.2423, 0.9828, 0.318], ["O", 0.6277, 0.6498, 0.3079], ["O", 0.5942, 0.5791, 0.5252], ["O", 0.716, 0.4688, 0.3721], ["O", 0.7328, 0.2014, 0.4433], ["O", 0.2792, 0.0012, 0.805], ["Al", 0.1814, 0.1572, 0.5622], ["Al", 0.6366, 0.4455, 0.5259], ["O", 0.8258, 0.5324, 0.6859], ["Al", 0.8974, 0.8986, 0.4193], ["Al", 0.1809, 0.0104, 0.6485], ["Al", 0.8308, 0.3642, 0.4745], ["O", 0.2174, 0.0775, 0.7122], ["O", 0.8026, 0.504, 0.4962], ["O", 0.3413, 0.1134, 0.4133], ["O", 0.5374, 0.2775, 0.5027], ["O", 0.9163, 0.6731, 0.3327], ["O", 0.1107, 0.7077, 0.5109], ["Al", 0.9466, 0.6902, 0.5035], ["La", 0.6713, 0.9965, 0.4934], ["O", 0.9948, 0.5286, 0.8934], ["O", 0.8444, 0.3649, 0.3228], ["La", 0.1579, 0.2126, 0.4191], ["La", 0.0279, 0.6693, 0.811], ["O", 0.5072, 0.3271, 0.8105], ["La", 0.8854, 0.0373, 0.8096], ["O", 0.6788, 0.2825, 0.878], ["La", 0.823, 0.7414, 0.7015], ["O", 0.3532, 0.0042, 0.5207], ["La", 0.4343, 0.0501, 0.7321], ["O", 0.0044, 0.3467, 0.6369], ["Al", 0.3614, 0.1469, 0.3454], ["O", 0.1435, 0.6317, 0.6286], ["O", 0.0527, 0.8231, 0.6659], ["O", 0.7753, 0.5604, 0.8233], ["O", 0.0622, 0.0002, 0.5971], ["O", 0.3348, 0.8351, 0.4398], ["Al", 0.9131, 0.5157, 0.3665], ["La", 0.3852, 0.5799, 0.5017], ["O", 0.3118, 0.5835, 0.4104], ["O", 0.9033, 0.1899, 0.7331], ["O", 0.3181, 0.9537, 0.6454], ["Al", 0.8861, 0.6391, 0.2635], ["O", 0.9584, 0.8004, 0.4528], ["O", 0.3932, 0.7674, 0.5449], ["La", 0.1057, 0.4559, 0.2845], ["Al", 0.7231, 0.7112, 0.5663], ["Al", 0.7124, 0.3579, 0.7035], ["O", 0.3988, 0.6566, 0.7782], ["O", 0.2348, 0.7551, 0.7282], ["La", 0.5131, 0.163, 0.595], ["O", 0.5497, 0.782, 0.4575], ["Al", 0.1436, 0.0136, 0.7722], ["O", 0.0418, 0.9882, 0.3766], ["O", 0.6434, 0.6885, 0.6275], ["O", 0.0251, 0.1715, 0.5495], ["La", 0.3286, 0.2128, 0.8641], ["O", 0.3043, 0.1967, 0.6122], ["O", 0.308, 0.5051, 0.2547], ["La", 0.4379, 0.4176, 0.2701], ["O", 0.0768, 0.496, 0.7641], ["O", 0.7475, 0.7711, 0.3879], ["O", 0.833, 0.0326, 0.6421], ["O", 0.7386, 0.2472, 0.6608], ["O", 0.5305, 0.2759, 0.6925], ["O", 0.722, 0.4857, 0.2617], ["O", 0.493, 0.9448, 0.8083], ["Al", 0.9288, 0.3307, 0.7713], ["O", 0.6421, 0.4133, 0.5924], ["O", 0.9011, 0.8001, 0.2438], ["O", 0.5389, 0.9104, 0.7081], ["O", 0.1359, 0.3938, 0.4714], ["O", 0.8059, 0.9721, 0.3113], ["O", 0.9778, 0.8615, 0.7746], ["O", 0.2829, 0.2541, 0.337], ["La", 0.5658, 0.5815, 0.8105], ["O", 0.1041, 0.5987, 0.3575], ["La", 0.5586, 0.8563, 0.6251], ["O", 0.9895, 0.2132, 0.2627], ["O", 0.5988, 0.5608, 0.7261], ["Al", 0.4327, 0.7664, 0.4085], ["Al", 0.8686, 0.197, 0.6672], ["La", 0.066, 0.0418, 0.2869], ["O", 0.6839, 0.8301, 0.7844], ["Al", 0.2921, 0.8249, 0.5094], ["Al", 0.3799, 0.1417, 0.4798], ["La", 0.1574, 0.8422, 0.3884], ["O", 0.4214, 0.059, 0.8962], ["O", 0.8735, 0.6973, 0.5636], ["Al", 0.3549, 0.9255, 0.8476], ["Al", 0.7396, 0.6322, 0.3533], ["O", 0.9528, 0.4687, 0.4272], ["La", 0.8166, 0.1505, 0.3657], ["O", 0.7711, 0.8864, 0.5509], ["O", 0.2193, 0.4471, 0.5718], ["O", 0.8385, 0.0485, 0.9001], ["La", 0.8976, 0.5001, 0.6042], ["La", 0.4697, 0.44, 0.6597], ["Al", 0.6647, 0.8162, 0.3345], ["Al", 0.9124, 0.0175, 0.5866], ["O", 0.6243, 0.044, 0.5743], ["Al", 0.1234, 0.4841, 0.4109], ["Al", 0.25, 0.6011, 0.739], ["Al", 0.6841, 0.3754, 0.8227], ["Al", 0.0616, 0.3424, 0.5342], ["O", 0.8844, 0.0456, 0.4371], ["Al", 0.5292, 0.8349, 0.7695], ["O", 0.2128, 0.7679, 0.8637], ["O", 0.9061, 0.3481, 0.5325], ["Al", 0.6869, 0.3671, 0.313], ["O", 0.5188, 0.2333, 0.3119], ["O", 0.3844, 0.4488, 0.8779], ["O", 0.7637, 0.3362, 0.7677], ["O", 0.1308, 0.1311, 0.8151], ["O", 0.9287, 0.263, 0.8316], ["Al", 0.1735, 0.4887, 0.6324], ["La", 0.8662, 0.2888, 0.9084], ["O", 0.0246, 0.6173, 0.2406], ["O", 0.2682, 0.1869, 0.2299], ["O", 0.5385, 0.854, 0.3559], ["O", 0.292, 0.528, 0.6832], ["O", 0.063, 0.3291, 0.3698], ["O", 0.2542, 0.1907, 0.5003], ["H", 0.8925, 0.1439, 0.2563], ["H", 0.812, 0.7964, 0.2477], ["H", 0.3126, 0.1309, 0.225], ["H", 0.0961, 0.6911, 0.2199], ["H", 0.3222, 0.4859, 0.8827], ["H", 0.0911, 0.6042, 0.8988], ["H", 0.7931, 0.9701, 0.9233], ["H", 0.5221, 0.1303, 0.892]]}, "definitions": "The barrier for holes is the channel's valence edge less the insulator's, and that for electrons is the insulator's conduction edge less the channel's. By our own rule, the glass's valence edge passes over one filled level for every 20 anions, which in oxides usually puts it 0.2 to 0.7 eV under the highest, and with nitrogen can put it further. Its conduction edge passes over up to as many empty levels that are spread over fewer than ten atoms.", "run_times": ["r²SCAN and HSE06 on the channel in our DFT code, 2 runs (3 to 12 atoms): 8 to 30 s each on 16 vCPUs (AMD EPYC, Intel Xeon).", "melt, quench and vibrations of the glass with PET-MAD, 6 runs (105 atoms): 1,071 to 1,302 s each on 4 vCPUs (Intel Xeon).", "r²SCAN relaxation of the glass in our DFT code, 6 runs (105 atoms): 210 to 512 s each on 16 vCPUs (AMD EPYC, Intel Xeon).", "levels of the glass in our DFT code, once with HSE06 and twice with dielectric-dependent PBE0, 6 runs (105 atoms): 208 to 375 s each on 16 vCPUs (AMD EPYC).", "melt and quench of the film with PET-MAD, 16 runs (132 atoms): 715 to 2,757 s each on 4 vCPUs (AMD EPYC, Intel Xeon).", "relaxation of the sheet on the film with PET-MAD and D3, 16 runs (168 atoms): 293 to 1,116 s each on 4 vCPUs (AMD EPYC, Intel Xeon).", "r²SCAN+rVV10 relaxation of the stack in our DFT code, 16 runs (168 atoms): 71 to 252 s each on 16 vCPUs (AMD EPYC, Intel Xeon)."]}